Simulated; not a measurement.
{"formula": "NaLi2VS4", "space_group": "I-42m", "property": "Bader charges", "method": {"name": "r²SCAN, with Bader's analysis of the density", "program": "our DFT code", "known_error": "In our tests on over 100 crystals, our DFT code's and VASP's mean charges of an element differed by 0.01 e in the median, and by about 0.3 e at most, in perchlorates, where our DFT code's match a calculation with all the electrons."}, "notes": ["A Bader charge is not an oxidation state: in a salt it's usually smaller, and in an alloy it also counts how the atoms share the space.", "Our own script averages the atoms' charges, and gives any maximum of the density on a bond between two like atoms of a non-metal or metalloid to those atoms.", "The remaining notes are on the crystal's structure and ground state.", "The gap in r²SCAN is typically 20 to 30% too narrow, by our tests."], "structure": {"cell": {"a": 6.065, "c": 9.504}, "sites": [["Na", "2a", 0, 0, 0], ["Li", "4d", 0, 0.5, 0.25], ["V", "2b", 0, 0, 0.5], ["S", "8i", 0.2055, 0.2055, 0.3703]], "relaxed_in": "r²SCAN", "starting_structure": "a calculated one from the Alexandria database"}, "values": {"mean_charges_e": {"Na": 0.87, "Li": 0.89, "V": 1.66, "S": -1.08}, "mean_basin_volumes_Å3": {"Na": 10.6, "Li": 3.8, "V": 9.7, "S": 36.7}}, "ground_state": {"method": "r²SCAN", "program": "our DFT code", "energy_above_hull_meV_per_atom": 21, "magnetic_order": "none"}, "run_times": {"this_property": ["Our DFT code, r²SCAN single point with Bader charges (8 atoms, 6×6×6 k-mesh): 13 s on 4 vCPUs (Intel Xeon)."]}}